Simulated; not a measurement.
{"formula": "InN", "space_group": "P6_3mc", "property": "self-trapping of a carrier as a small polaron", "of": {"carrier": "electron"}, "method": {"name": "r²SCAN supercell at one k-point, searched from several distortions in PBEsol, with the carrier's self-interaction avoided by taking its energy from an orbital of the distorted, neutral cell and its forces from a run with a twentieth of it", "program": "VASP 6.6.1, with our DFT code for the permittivities", "known_error": "In 34 cases in oxides and halides, of which only three were free holes, it agreed with measurement on whether a carrier traps itself."}, "notes": ["A starting distortion around a single atom was calculated for In, and for no other element."], "caution": "The crystal's structure or ground state is in some doubt; see the notes after the results.", "structure": {"cell": {"a": 3.548, "c": 5.722}, "sites": [["In", "2b", "1/3", "2/3", 0], ["N", "2b", "1/3", "2/3", 0.3794]], "relaxed_in": "r²SCAN", "starting_structure": "a measured one from the Crystallography Open Database"}, "values": {"trapping_energy_eV": 0.0}, "ground_state": {"method": "r²SCAN", "program": "our DFT code", "energy_above_hull_meV_per_atom": 0, "magnetic_order": "none"}, "notes_on_the_results": {"notes": ["The supercell has 72 atoms, and its images lie 10.6 Å apart. In that cell, at one mean-value k-point, away from Γ, VASP relaxed two starting distortions with PBEsol, in which none bound the electron, and then the likeliest of them with r²SCAN. In r²SCAN, at that k-point, the undistorted cell's lowest empty orbital is 68% on N and 32% on In, counting only what lies within spheres about the atoms, which would miss much of it if it is s-like.", "No self-trapped electron was found. From the likeliest starting structure it spread too far to count as localised in both functionals, even when the forces that it exerts on the atoms were artificially increased. So the trapping energy is given as 0. A large polaron, wider than the cell, isn't ruled out.", "The remaining notes are on the crystal's structure and ground state.", "In r²SCAN, a gap as narrow as this crystal's is often half the real one, or less."]}, "run_times": {"this_property": ["Our DFT code, r²SCAN single point, 2 runs (4 atoms): 3 s (196 k-points) and 9 s (4,332 k-points) on 4 vCPUs (AMD EPYC).", "Our DFT code, r²SCAN DFPT permittivity and Born charges with their ground state (4 atoms, 144 k-points): 38 s on 4 vCPUs (AMD EPYC).", "Our DFT code, r²SCAN DFPT Γ-point phonons with their ground state (4 atoms, 144 k-points): 2.7 min on 4 vCPUs (AMD EPYC)."]}}